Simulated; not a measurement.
{"formula": "Rb3MnH5", "space_group": "I4/mcm", "property": "surface energy and band edges", "of": {"face": "(1 0 1)", "termination": "half a plane of H, with H at 0.24 Å and Rb at 1.20 Å beneath it as cut"}, "method": {"name": "r²SCAN on a slab, with HSE06 for the band edges that are marked so", "program": "dft", "known_error": "Magnets with a gap are untested, and on ten faces of other crystals ionisation energies were on average 0.8 eV too low in r²SCAN and 0.4 eV off in HSE06, and up to 1.7 and 1.1 too low."}, "notes": ["The slab was started in the crystal's magnetic order, and no other was tried at the face.", "The band edges are the crystal's own, and leave out the face's states in the gap.", "The moments are sizes, for each element's outermost atoms, however deep those lie. Each is within a sphere whose radius is about 0.4 of its atom's shortest bond, so a change in that bond at the face changes the value by that alone.", "The cut leaves half of one plane on each side, and a face that ends in a whole plane can have very different values.", "The cut breaks 22.8 Rb–H (2.90 to 3.31 Å) bonds per nm², for the two new faces together.", "The slab's atoms weren't shaken in DFT, so any distortion that orders the orbitals at the face may have been missed. In our tests with a U on six faces whose ions have a choice of orbitals, shaking lowered two surface energies, by 12 and 23%.", "The slab is bare and stoichiometric. A learned potential (PET-OMat) chose its cut and starting positions, from which r²SCAN relaxed it, with its middle held. A reconstruction may have been missed.", "The remaining notes are on the crystal's structure and ground state.", "r²SCAN can choose the wrong magnetic order, or give one to a crystal that really has none."], "caution": "Some of these results are doubtful; see the notes after them.", "values": {"surface_energy_J_per_m2": 0.27, "ionisation_energy_eV": 4.43, "electron_affinity_eV": 1.61, "ionisation_energy_hse06_eV": 4.87, "electron_affinity_hse06_eV": 1.02, "gap_at_face_eV": 2.2, "filled_surface_states_above_valence_top_eV": 0.61, "tensile_surface_stress_averaged_over_directions_N_per_m": 0.0, "outer_atoms_move_out_from_slab_middle_A": {"H": -0.26}, "moment_within_spheres_of_topmost_atoms_μB": {"Mn": 3.42}, "their_moment_within_spheres_in_the_crystal_μB": {"Mn": 3.42}}, "structure": {"cell": {"a": 7.91, "c": 12.045}, "sites": [["Rb", "4a", 0, 0, 0.25], ["Rb", "8h", 0.1814, 0.6814, 0], ["Mn", "4b", 0, 0.5, 0.25], ["H", "4c", 0, 0, 0], ["H", "16l", 0.125, 0.625, 0.3393]], "relaxed_in": "r²SCAN", "starting_structure": "a calculated one from the Materials Project", "slab": {"atoms": 108, "thickness_A": 19.8, "surface_cell": {"a": 8.22, "b": 13.88, "gamma": 92.5}}}, "ground_state": {"method": "r²SCAN", "program": "dft", "energy_above_hull_meV_per_atom": 0, "magnetic_order": "antiferromagnetic"}, "notes_on_the_results": {"notes": ["Another cut of this face, which the learned potential puts about as low or lower, wasn't calculated to the end or failed a check.", "The remaining notes are on the crystal's structure and ground state.", "Without a U, the gap in r²SCAN of a compound with moments on an open d shell can be several times too narrow."]}, "run_times": {"this_property": ["The learned potential PET-OMat, first guess at the structure, which DFT may not use (18 atoms): 9 s on 4 vCPUs (AMD EPYC).", "The learned potential PET-OMat, screening and relaxations of candidate slabs, 3 runs (at most 96 atoms): from 88 s (1 face) to 7.7 min (12 faces) on 16 vCPUs (AMD EPYC), summing to 12 min.", "r²SCAN relaxation in a fixed cell, 10 runs (spin-polarised, cell with vacuum): from 28 s (36 atoms, 4 k-points, 4 steps) to 2.8 min (108 atoms, 4 k-points, 4 steps) on 16 vCPUs, summing to 12 min.", "r²SCAN single point, 25 runs (spin-polarised): from 18 s (54 atoms, 2 k-points, cell with vacuum) to 19 min (108 atoms, 28 k-points, cell with vacuum) on 16 vCPUs, summing to 57 min.", "r²SCAN single point, 2 runs (18 atoms, spin-polarised): 26 s (36 k-points) and 31 s (45 k-points) on 4 vCPUs (Intel Xeon).", "r²SCAN single point with band energies, 5 runs (spin-polarised, cell with vacuum): from 61 s (54 atoms, 9 k-points, bands at 13 k-points) to 8.6 min (108 atoms, 6 k-points, bands at 17 k-points) on 16 vCPUs, summing to 18 min.", "r²SCAN single point with band energies (18 atoms, 3×3×3 k-mesh, bands at 1 k-point, spin-polarised): 15 s on 4 vCPUs (Intel Xeon).", "HSE06 single point, 6 runs (spin-polarised): from 26 s (18 atoms, 3×3×3 k-mesh) to 3.5 min (72 atoms, 2 k-points, cell with vacuum) on 16 vCPUs (Intel Xeon), summing to 9.8 min.", "Together these used 29 vCPU-hours.", "These runs were for 7 cuts of its faces together."]}}